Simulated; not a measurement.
{"formula": "Zr2S3", "space_group": "P2_1/m", "property": "band gap", "method": {"name": "HSE06, without phonons or spin–orbit coupling", "program": "dft", "known_error": "In our tests HSE06 closed several narrow gaps, of up to 0.3 eV, and an optical one of 0.75 eV. A zero can also be false where the real crystal has a lower symmetry."}, "notes": ["The calculation keeps the crystal's symmetry, so it could miss a gap that needs orbitals or charges to order, or atoms to pair."], "caution": "The crystal's structure or ground state is in some doubt; see the notes after the results.", "structure": {"cell": {"a": 6.403, "b": 3.666, "c": 9.291, "beta": 102.79}, "sites": [["Zr", "2e", 0.1425, 0.25, 0.1545], ["Zr", "2e", 0.2702, 0.25, 0.505], ["S", "2e", 0.5233, 0.25, 0.3249], ["S", "2e", 0.7559, 0.25, 0.0049], ["S", "2e", 0.9626, 0.25, 0.6625]], "relaxed_in": "r²SCAN", "starting_structure": "a calculated one from the Alexandria database"}, "values": {"band_gap_eV": 0.0}, "ground_state": {"method": "r²SCAN", "program": "dft", "energy_above_hull_meV_per_atom": 53, "band_gap_eV": 0.0, "magnetic_order": "none"}, "notes_on_the_results": {"notes": ["The bands touch, cross or nearly do, so any gap is under 0.05 eV.", "The band edges aren't followed once the gap has closed, so how far the bands overlap or have crossed is unknown.", "The remaining notes are on the crystal's structure and ground state.", "The crystal lies 53 meV per atom above another structure of this formula, one built by analogy with a form of Zr₂Se₃, in space group C2/m.", "The ground state's bands, in r²SCAN, touch or overlap only slightly, and that functional can close a real gap."]}, "run_times": {"this_property": ["HSE06 single point with band energies (10 atoms, 72 k-points, bands at 9 k-points): 19 s on 16 vCPUs (AMD EPYC)."]}}